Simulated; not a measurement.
{"material": "amorphous SiO₂/largely crystalline HfO₂ with an oxide layer of 75% Sc and 25% P", "family": "dipole layers between amorphous silica and largely crystalline hafnia", "design": {"dopant": "P", "codopant": "Sc", "share": 75}, "added_cations_1e14_per_cm2": {"P": 1.81, "Sc": 5.44}, "method": "Learned potentials made this structure. NEP89 quenched the two films, and PET-MAD relaxed them, and then, with every mass set to 25 u, melted the middle of the stack at 5000 K, held it at 3200 K for 4.5 ps, cooled it to 1400 K in 9 ps and then to 100 K, and relaxed it. r²SCAN at 500 eV (PAW, Γ point, dipole correction) then relaxed it for up to 12 steps, towards 0.12 eV/Å. Atoms tagged 0 stayed where the potentials put them, and those tagged 2 moved as one body. The undoped stacks' and crystalline oxides' values were calculated beforehand in the DFT code, with the same PAW files. A threshold shift is the vacuum step of a blank, which is the same stack with a layer of HfO₂, less this stack's. In trials with P alone, no chain of bonds joined the silica to the hafnia in 3 of 16 cells. The shift of such a cell is that of two separate faces with the oxide between them, and not of a bonded gate stack.", "check_against_measurements": "This method missed its check: for six elements, differences between mean shifts were 0.32 V off, where 0.25 was allowed and predicting no change gives 0.44. That supports a large change's direction, and not its size. The other quantities are unchecked. No measured shift was compared for P. Measured with Sc alone, in other stacks: −0.05 V for a whole film of its oxide, with fixed charge taken out (Adachi et al., ECS Transactions 11(4), 157, 2007).", "limits": "There is no silicon channel, gate metal or fixed charge, and the layer was put at the interface by hand. The potentials have no explicit long-range electrostatics. PET-MAD's energies favour large dipoles more than r²SCAN's do, so it probably exaggerates differences between layers. The slab's free faces can set its gap. The melt's height is fixed by an assumed volume for each oxide, which the added thickness mostly repeats.", "note": "This is one small glass. Its step scatters from glass to glass by 0.6 to 1.2 V, depending on the layer, so only the mean of many is a prediction. A state's shares are as the DFT code divides it among the atoms, and another division would give other shares.", "zero_of_the_shifts": "The blank only adds HfO₂ to HfO₂, which should shift nothing, yet its vacuum step lies 0.26 ± 0.05 V from that of the stack with no layer, for an unknown cause. So the zero of these shifts is unsure by about that much, and those from the blank were mostly more negative than the measured ones. This layer's mean shift is negative from the blank and positive from the stack with no layer, so the calculation doesn't show which way it moves a threshold.", "threshold_shift_of_all_cells_V": {"mean": -0.219, "standard_error": 0.077, "cells": 128, "mean_from_the_stack_with_no_layer": 0.046}, "r2SCAN": {"vacuum_step_hafnia_less_silica_eV": -0.544, "slab_gap_eV": 4.369, "highest_filled_state_shares": {"O": 0.95, "Si": 0.0, "Hf": 0.05, "Sc": 0.0, "P": 0.0}, "lowest_empty_state_shares": {"O": 0.42, "Si": 0.09, "Hf": 0.13, "Sc": 0.35, "P": 0.0}, "threshold_shift_V": -0.425, "largest_force_left_eV_per_angstrom": 0.405, "dopants": {"P": {"effective_coordination_number": 3.97, "oxygen_bond_angstrom": 1.545, "share_of_its_oxygens_on_Si": 0.0, "share_of_its_oxygens_on_Hf": 0.38}, "Sc": {"effective_coordination_number": 4.76, "oxygen_bond_angstrom": 2.067, "share_of_its_oxygens_on_Si": 0.35, "share_of_its_oxygens_on_Hf": 0.58}}, "Si_O_Si_bridges": 43, "oxygens_on_one_Si": 9, "O_O_bonds": 0}, "structure_from_the_learned_potentials": {"cell_angstrom": [10.5, 10.5, 29.0], "elements": "O O O Si O O Si O O Si Si Si O O Si Si O Si O Si O Si Si Si O O Si O Si O O O Si Si O O Si O O Si O O Si O O O O O O O O O O Si O Si Si O O Si O O O O O O O O Si O O O O Hf Hf O O O O O O O O Hf Hf O O Hf O O O Hf O O O O Hf Hf O O O O Hf O Hf O O O Hf O Hf Hf O O O O O Hf Hf Hf O O O Hf Hf O O Hf O Hf O O O Hf O Hf O O O O Hf O Hf O O O O Sc P O P O O O Sc O Sc O O O Sc O O Sc Sc O", "tags": "0110111100111100010000100000110111010111101111010000110011100111100010102121122122212112121111111122221112222122121112211221221112222211211222111111111111111111111111", "positions_angstrom": [[9.99, 1.163, 5.273], [6.908, 0.826, 10.856], [2.503, 7.005, 12.421], [6.334, 0.602, 7.063], [10.427, 8.15, 9.166], [8.524, 8.975, 10.526], [8.939, 3.57, 11.128], [0.808, 9.65, 11.089], [8.33, 4.993, 7.765], [7.31, 4.896, 9.03], [0.008, 1.769, 9.224], [4.618, 8.621, 9.842], [9.268, 0.718, 9.538], [10.232, 2.972, 10.306], [10.016, 8.405, 7.654], [2.273, 7.023, 6.883], [2.165, 5.665, 5.985], [7.238, 7.719, 10.716], [5.89, 4.426, 8.349], [10.462, 2.546, 6.062], [2.137, 4.033, 8.054], [7.879, 7.685, 5.84], [4.272, 3.994, 11.689], [8.198, 4.75, 6.149], [9.816, 9.944, 7.153], [5.176, 10.099, 6.511], [4.969, 8.501, 6.733], [7.59, 0.715, 6.044], [6.749, 1.912, 12.061], [7.337, 7.285, 12.218], [8.616, 7.689, 7.277], [5.604, 3.021, 11.666], [1.203, 6.193, 11.835], [10.24, 8.546, 10.692], [2.608, 6.528, 8.408], [9.042, 4.954, 11.892], [9.007, 10.452, 5.828], [3.146, 3.317, 12.596], [3.721, 4.445, 10.181], [7.819, 0.05, 9.816], [2.695, 0.619, 12.039], [3.49, 7.952, 6.288], [4.123, 6.908, 12.374], [7.247, 6.424, 9.714], [7.778, 3.729, 9.986], [6.464, 1.136, 13.426], [8.546, 9.016, 5.076], [0.802, 1.49, 14.536], [6.987, 0.029, 8.428], [0.841, 7.789, 6.932], [8.214, 6.169, 5.306], [1.482, 3.083, 5.701], [4.366, 7.372, 10.828], [5.77, 7.664, 14.911], [6.249, 7.796, 5.995], [5.566, 3.624, 6.95], [2.514, 5.104, 9.269], [4.804, 7.79, 13.571], [1.454, 1.081, 9.585], [2.477, 4.132, 6.469], [10.492, 2.224, 7.645], [8.256, 2.528, 12.173], [6.171, 8.917, 10.369], [3.388, 9.688, 9.955], [4.737, 5.4, 12.425], [5.664, 2.043, 7.263], [4.088, 3.887, 6.322], [4.992, 8.235, 8.322], [2.133, 0.038, 10.674], [6.736, 4.058, 5.902], [1.396, 5.491, 10.386], [9.41, 3.754, 5.719], [3.48, 0.439, 21.91], [8.631, 0.367, 19.784], [2.068, 5.696, 22.395], [9.419, 6.765, 14.538], [10.034, 9.112, 19.75], [8.689, 2.197, 23.875], [8.69, 9.193, 23.876], [7.303, 7.706, 18.072], [0.953, 0.446, 22.11], [6.204, 3.947, 22.11], [0.631, 9.197, 23.922], [3.525, 3.821, 19.794], [9.984, 0.445, 23.502], [10.05, 2.304, 20.169], [1.913, 7.576, 18.329], [2.069, 9.196, 22.396], [0.364, 10.038, 16.075], [8.69, 5.697, 23.877], [9.961, 0.608, 18.266], [8.943, 3.973, 19.781], [7.521, 2.138, 20.316], [7.584, 9.142, 20.326], [7.561, 5.705, 20.162], [4.932, 6.637, 19.115], [0.621, 9.357, 18.048], [6.147, 2.211, 18.732], [8.732, 7.44, 21.918], [3.439, 9.193, 23.868], [8.732, 0.441, 21.919], [0.63, 2.197, 23.923], [0.109, 5.203, 14.722], [4.711, 2.023, 20.12], [0.808, 2.138, 18.67], [6.205, 0.448, 22.11], [3.479, 3.943, 21.912], [0.951, 3.946, 22.107], [4.732, 7.446, 23.497], [7.541, 3.648, 18.38], [7.32, 9.197, 22.403], [2.067, 2.197, 22.395], [9.821, 7.747, 17.566], [5.878, 2.196, 23.923], [2.312, 9.294, 20.351], [7.089, 0.397, 18.386], [1.995, 0.434, 18.288], [4.732, 0.445, 23.496], [9.984, 3.945, 23.501], [1.111, 5.664, 18.293], [2.221, 2.175, 20.245], [0.954, 7.445, 22.109], [6.205, 7.447, 22.112], [3.407, 7.589, 19.756], [4.732, 3.945, 23.496], [5.879, 5.695, 23.924], [2.46, 5.675, 20.152], [8.363, 7.252, 16.254], [5.019, 7.877, 16.307], [7.319, 2.197, 22.402], [3.437, 2.194, 23.866], [3.439, 5.697, 23.867], [0.632, 5.695, 23.922], [9.984, 7.445, 23.501], [5.065, 4.055, 18.594], [8.727, 7.554, 19.653], [3.481, 7.441, 21.91], [2.101, 3.847, 18.351], [10.045, 5.759, 19.562], [8.729, 3.944, 21.919], [7.319, 5.696, 22.404], [5.879, 9.198, 23.923], [3.443, 0.408, 19.727], [4.538, 9.327, 19.108], [6.644, 6.293, 14.816], [9.007, 4.102, 14.752], [9.382, 10.284, 14.064], [7.974, 5.81, 13.349], [10.215, 0.555, 15.1], [9.05, 1.394, 15.798], [5.036, 1.446, 16.214], [7.149, 8.684, 15.156], [5.667, 0.061, 15.936], [8.036, 5.473, 16.91], [2.657, 1.755, 13.601], [10.466, 7.287, 11.658], [5.867, 9.144, 17.658], [6.253, 2.424, 16.386], [10.051, 3.598, 17.873], [3.991, 1.814, 15.188], [8.433, 3.41, 16.518], [0.97, 5.115, 12.991], [1.09, 5.558, 16.334], [6.426, 5.602, 18.423], [7.485, 0.222, 14.779], [4.468, 1.346, 17.662]]}, "structure_after_r2SCAN": {"cell_angstrom": [10.5, 10.5, 29.0], "elements": "O O O Si O O Si O O Si Si Si O O Si Si O Si O Si O Si Si Si O O Si O Si O O O Si Si O O Si O O Si O O Si O O O O O O O O O O Si O Si Si O O Si O O O O O O O O Si O O O O Hf Hf O O O O O O O O Hf Hf O O Hf O O O Hf O O O O Hf Hf O O O O Hf O Hf O O O Hf O Hf Hf O O O O O Hf Hf Hf O O O Hf Hf O O Hf O Hf O O O Hf O Hf O O O O Hf O Hf O O O O Sc P O P O O O Sc O Sc O O O Sc O O Sc Sc O", "tags": "0110111100111100010000100000110111010111101111010000110011100111100010102121122122212112121111111122221112222122121112211221221112222211211222111111111111111111111111", "positions_angstrom": [[9.99, 1.163, 5.273], [6.747, 0.815, 10.781], [2.348, 6.821, 12.349], [6.334, 0.602, 7.063], [10.356, 8.129, 9.171], [8.426, 8.943, 10.556], [8.867, 3.505, 11.17], [0.724, 9.563, 11.097], [8.33, 4.993, 7.765], [7.31, 4.896, 9.03], [-0.057, 1.76, 9.228], [4.526, 8.602, 9.82], [9.208, 0.713, 9.563], [10.191, 2.947, 10.346], [10.016, 8.405, 7.654], [2.273, 7.023, 6.883], [2.165, 5.665, 5.985], [7.121, 7.694, 10.716], [5.89, 4.426, 8.349], [10.462, 2.546, 6.062], [2.137, 4.033, 8.054], [7.879, 7.685, 5.84], [4.222, 4.013, 11.627], [8.198, 4.75, 6.149], [9.816, 9.944, 7.153], [5.176, 10.099, 6.511], [4.969, 8.501, 6.733], [7.59, 0.715, 6.044], [6.636, 1.894, 11.995], [7.024, 7.164, 12.174], [8.616, 7.689, 7.277], [5.627, 3.151, 11.616], [1.038, 6.035, 11.796], [10.14, 8.471, 10.707], [2.608, 6.528, 8.408], [8.833, 4.816, 12.081], [9.007, 10.452, 5.828], [3.057, 3.34, 12.45], [3.712, 4.512, 10.137], [7.765, 0.046, 9.836], [2.523, 0.643, 11.972], [3.49, 7.952, 6.288], [3.945, 6.895, 12.272], [7.228, 6.428, 9.678], [7.784, 3.735, 9.978], [6.159, 1.168, 13.314], [8.546, 9.016, 5.076], [0.313, 1.378, 14.341], [6.987, 0.029, 8.428], [0.841, 7.789, 6.932], [8.214, 6.169, 5.306], [1.482, 3.083, 5.701], [4.18, 7.321, 10.724], [5.259, 7.713, 14.846], [6.249, 7.796, 5.995], [5.566, 3.624, 6.95], [2.469, 5.111, 9.254], [4.48, 7.906, 13.407], [1.356, 1.006, 9.534], [2.477, 4.132, 6.469], [10.492, 2.224, 7.645], [8.2, 2.347, 12.084], [6.049, 8.888, 10.398], [3.292, 9.666, 9.918], [4.718, 5.428, 12.387], [5.664, 2.043, 7.263], [4.088, 3.887, 6.322], [4.992, 8.235, 8.322], [2.017, -0.024, 10.631], [6.736, 4.058, 5.902], [1.282, 5.401, 10.319], [9.41, 3.754, 5.719], [2.563, 0.353, 21.597], [7.822, 0.272, 19.5], [1.151, 5.609, 22.082], [8.659, 6.547, 14.246], [9.186, 9.007, 19.541], [7.772, 2.111, 23.561], [7.773, 9.107, 23.563], [6.661, 7.58, 17.791], [0.036, 0.36, 21.796], [5.287, 3.861, 21.797], [-0.286, 9.11, 23.608], [2.618, 3.768, 19.469], [9.067, 0.359, 23.189], [9.172, 2.174, 19.895], [1.248, 7.441, 17.943], [1.152, 9.109, 22.082], [-0.226, 9.903, 15.894], [7.772, 5.611, 23.564], [9.205, 0.438, 18.034], [8.094, 3.876, 19.501], [6.64, 2.052, 20.025], [6.687, 9.044, 19.99], [6.709, 5.616, 19.87], [4.203, 6.661, 18.799], [-0.032, 9.252, 17.966], [5.3, 2.164, 18.465], [7.815, 7.354, 21.604], [2.522, 9.107, 23.555], [7.815, 0.355, 21.606], [-0.287, 2.11, 23.61], [-0.75, 4.943, 14.232], [3.822, 1.971, 19.802], [-0.05, 2.051, 18.385], [5.288, 0.362, 21.796], [2.562, 3.857, 21.599], [0.034, 3.859, 21.794], [3.815, 7.359, 23.184], [6.669, 3.595, 18.12], [6.403, 9.111, 22.089], [1.15, 2.111, 22.081], [9.25, 7.512, 17.427], [4.961, 2.11, 23.61], [1.348, 9.2, 19.932], [6.331, 0.348, 18.097], [1.239, 0.424, 17.972], [3.814, 0.359, 23.182], [9.067, 3.859, 23.188], [0.213, 5.657, 17.92], [1.336, 2.115, 19.948], [0.037, 7.359, 21.796], [5.288, 7.361, 21.798], [2.627, 7.498, 19.451], [3.815, 3.859, 23.183], [4.962, 5.609, 23.611], [1.631, 5.617, 19.842], [7.846, 7.074, 16.035], [4.399, 7.937, 16.16], [6.402, 2.111, 22.088], [2.52, 2.108, 23.552], [2.522, 5.611, 23.553], [-0.285, 5.608, 23.608], [9.067, 7.359, 23.188], [4.201, 4.012, 18.313], [7.932, 7.425, 19.427], [2.564, 7.355, 21.597], [1.206, 3.804, 18.03], [9.246, 5.624, 19.333], [7.812, 3.858, 21.606], [6.402, 5.61, 22.09], [4.962, 9.112, 23.61], [2.61, 0.349, 19.441], [3.746, 9.277, 18.973], [5.977, 6.25, 14.789], [8.003, 3.972, 14.439], [8.905, 10.19, 13.819], [7.038, 5.508, 13.248], [9.718, 0.436, 14.893], [8.545, 1.303, 15.559], [4.442, 1.286, 15.926], [6.693, 8.588, 15.053], [5.124, -0.045, 15.624], [7.379, 5.347, 16.726], [2.164, 1.874, 13.395], [10.327, 7.164, 11.609], [5.225, 9.058, 17.641], [5.572, 2.343, 16.159], [9.158, 3.45, 17.647], [3.422, 1.705, 14.9], [7.627, 3.322, 16.287], [0.77, 4.952, 12.935], [-0.02, 5.314, 15.984], [5.631, 5.53, 18.084], [7.03, 0.094, 14.652], [3.787, 1.139, 17.328]]}, "run_times": ["melt and quench of 2 cells with the learned potential PET-MAD, 64 runs (166 atoms): 2,189 to 5,757 s each on 4 vCPUs (AMD EPYC, Intel Xeon).", "r²SCAN relaxation, 128 runs (166 atoms): 149 to 872 s each on 16 vCPUs (AMD EPYC, Intel Xeon).", "HSE06 single point, 4 runs (166 atoms): 520 to 951 s each on 16 vCPUs (AMD EPYC, Intel Xeon)."]}